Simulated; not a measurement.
{"formula": "Hf2W3Si4", "space_group": "P2_1/c", "property": "electric field gradients and quadrupole couplings", "method": {"name": "r²SCAN", "program": "dft", "known_error": "In our tests on 74 crystals, 83 quadrupole couplings of various elements lay typically 10% from the measured ones, and within 25% four times in five, though small ones can be far off."}, "notes": ["The gradients are for atoms at rest. Vzz is the tensor's principal value of largest size. A coupling is the size of eQVzz/h, for the isotope's tabulated quadrupole moment Q (Stone, IAEA, INDC(NDS)-0833, 2021). A site's number counts its element's sites in the structure's order.", "Spin–orbit coupling is left out, which can move the gradients at and beside Hf and W. In our tests it moved some heavy elements' by next to nothing, and Bi's in Bi₂Se₃ by over half.", "We haven't compared a gradient at W1 and W2 with measurement, so the known error doesn't cover it."], "caution": "Some of these results are doubtful; see the notes after them.", "values": {"sites": {"Hf": {"Vzz_1e21_V_per_m2": -3.03, "asymmetry": 0.48, "Vzz_axis": "at 54° to its shortest bond (to Si)", "isotope": "177Hf", "quadrupole_coupling_size_MHz": 247, "highest_NQR_line_MHz": 51.6}, "W1": {"Vzz_1e21_V_per_m2": 7.61, "asymmetry": 0.67}, "W2": {"Vzz_1e21_V_per_m2": 13.6, "asymmetry": 0.72}, "Si1": {"Vzz_1e21_V_per_m2": 1.95, "asymmetry": 0.92}, "Si2": {"Vzz_1e21_V_per_m2": -3.01, "asymmetry": 0.37}}}, "structure": {"cell": {"a": 6.663, "b": 6.71, "c": 6.554, "beta": 109.17}, "sites": [["Hf", "4e", 0.3094, 0.1681, 0.439], ["W", "2a", 0, 0, 0], ["W", "4e", 0.2572, 0.6622, 0.25], ["Si", "4e", 0.0006, 0.1317, 0.6307], ["Si", "4e", 0.4162, 0.5417, 0.6398]], "relaxed_in": "r²SCAN", "starting_structure": "a calculated one from the Alexandria database"}, "ground_state": {"method": "r²SCAN", "program": "dft", "energy_above_hull_meV_per_atom": 37, "magnetic_order": "none"}, "notes_on_the_results": {"notes": ["At W1, W2, Si1 and Si2, a coarser mesh of k-points may change the gradient by up to a quarter, or by 0.04 × 10²¹ V/m² where it is small.", "Where the asymmetry is near 1, Vzz's sign and axis say little.", "The remaining notes are on the crystal's structure and ground state.", "Another structure of this formula, one built by analogy with a form of Hf₂Mo₃Si₄, in space group Pnma, lies 20 meV per atom below the crystal."]}, "run_times": {"this_property": ["r²SCAN single point with electric field gradients, 2 runs (18 atoms): 30 s (336 k-points) and 39 s (672 k-points) on 16 vCPUs (Intel Xeon)."]}}